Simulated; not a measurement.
{"formula": "RbNa3Li12Si4O16", "space_group": "I4/m", "property": "electric field gradients and quadrupole couplings", "method": {"name": "r²SCAN", "program": "dft", "known_error": "In our tests on 74 crystals, 83 quadrupole couplings of various elements lay typically 10% from the measured ones, and within 25% four times in five, though small ones can be far off."}, "notes": ["The gradients are for atoms at rest. Vzz is the tensor's principal value of largest size. A coupling is the size of eQVzz/h, for the isotope's tabulated quadrupole moment Q (Stone, IAEA, INDC(NDS)-0833, 2021). A site's number counts its element's sites in the structure's order.", "The remaining notes are on the crystal's structure and ground state.", "The gap in r²SCAN is typically 20 to 30% too narrow, by our tests."], "structure": {"cell": {"a": 10.843, "c": 6.285}, "sites": [["Rb", "2a", 0, 0, 0], ["Na", "2b", 0, 0, 0.5], ["Na", "4d", 0, 0.5, 0.25], ["Li", "8h", 0.0733, 0.2851, 0], ["Li", "16i", 0.1071, 0.7658, 0.256], ["Si", "8h", 0.2197, 0.5748, 0], ["O", "8h", 0.1067, 0.6739, 0], ["O", "8h", 0.161, 0.4347, 0], ["O", "16i", 0.084, 0.1964, 0.2837]], "relaxed_in": "r²SCAN", "starting_structure": "a calculated one from the Materials Project"}, "values": {"sites": {"Rb": {"Vzz_1e21_V_per_m2": -1.61, "asymmetry": 0.0, "isotope": "87Rb", "quadrupole_coupling_size_MHz": 5.2, "highest_NQR_line_MHz": 2.6}, "Na1": {"Vzz_1e21_V_per_m2": 0.69, "asymmetry": 0.0, "Vzz_axis": "along c", "isotope": "23Na", "quadrupole_coupling_size_MHz": 1.72, "highest_NQR_line_MHz": 0.862}, "Na2": {"Vzz_1e21_V_per_m2": -0.42, "asymmetry": 0.0, "Vzz_axis": "along c", "isotope": "23Na", "quadrupole_coupling_size_MHz": 1.06, "highest_NQR_line_MHz": 0.531}, "Li1": {"Vzz_1e21_V_per_m2": 0.09, "asymmetry": 0.59, "isotope": "7Li", "quadrupole_coupling_size_MHz": 0.087, "highest_NQR_line_MHz": 0.046}, "Li2": {"Vzz_1e21_V_per_m2": 0.22, "asymmetry": 0.68, "isotope": "7Li", "quadrupole_coupling_size_MHz": 0.217, "highest_NQR_line_MHz": 0.116}, "Si": {"Vzz_1e21_V_per_m2": 1.19, "asymmetry": 0.09}, "O1": {"Vzz_1e21_V_per_m2": 4.51, "asymmetry": 0.24, "isotope": "17O", "quadrupole_coupling_size_MHz": 2.79, "highest_NQR_line_MHz": 0.827}, "O2": {"Vzz_1e21_V_per_m2": 4.05, "asymmetry": 0.18, "isotope": "17O", "quadrupole_coupling_size_MHz": 2.51, "highest_NQR_line_MHz": 0.748}, "O3": {"Vzz_1e21_V_per_m2": 4.03, "asymmetry": 0.12, "isotope": "17O", "quadrupole_coupling_size_MHz": 2.5, "highest_NQR_line_MHz": 0.747}}}, "ground_state": {"method": "r²SCAN", "program": "dft", "energy_above_hull_meV_per_atom": 0, "magnetic_order": "none"}, "run_times": {"this_property": ["r²SCAN single point with electric field gradients (36 atoms, 96 k-points): 6 s on 16 vCPUs (AMD EPYC)."]}}